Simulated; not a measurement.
{"formula": "Al2Te5", "space_group": "C2/m", "property": "relaxed structure and formation energy", "method": {"name": "r²SCAN+rVV10", "program": "dft", "known_error": "On layered crystals in our tests, it missed measured formation enthalpies by 0.08 eV per atom and volumes by 1.9% on average. Its competing phases and elements may have used any of our builds. Put on one zero, their energies agreed within 0.13 meV per atom in nine of ten, but about one magnetic run in fifty ended in another state."}, "notes": ["A learned potential took the relaxation's first steps, and DFT finished it. No distortion of lower symmetry was looked for, except any that an order of spins or orbitals brings, so the crystal may be unstable against one.", "The values with spin–orbit coupling rest on a further run, with no atom moved. All the others leave it out.", "The hull is built from a list of measured and predicted phases of these elements, in the same method. Most of those were relaxed by a learned potential and then loosely by DFT, which in a few left the potential's cell as it was.", "A label such as Te1 counts that element's sites, in the structure's order.", "The formation energy is relative to fcc Al and trigonal Te.", "Without spin–orbit coupling, a narrow gap in r²SCAN+rVV10 of a compound of Sb, Te, Hg or Tl can be too wide as well as too narrow."], "structure": {"cell": {"a": 13.705, "b": 4.168, "c": 9.945, "beta": 126.79}, "sites": [["Al", "4i", 0.3726, 0, 0.5972], ["Te", "2a", 0, 0, 0], ["Te", "4i", 0.182, 0, 0.607], ["Te", "4i", 0.4116, 0, 0.1242]], "relaxed_in": "r²SCAN+rVV10", "before_relaxation": {"source": "a calculated one from the Materials Project", "space_group": "C2/m", "cell": {"a": 14.088, "b": 4.189, "c": 10.251, "beta": 127.41}, "sites": [["Al", "4i", 0.3705, 0, 0.5981], ["Te", "2a", 0, 0, 0], ["Te", "4i", 0.1815, 0, 0.5999], ["Te", "4i", 0.4185, 0, 0.1263]]}}, "values": {"formation_energy_eV_per_atom": -0.384, "energy_above_hull_meV_per_atom": 0, "cohesive_energy_eV_per_atom": 3.24, "band_gap_eV": 1.17, "gap_is_direct": false, "least_direct_gap_eV": 1.57, "density_g_per_cm3": 5.05, "volume_Å3_per_atom": 32.49, "magnetic_order": "none", "formation_energy_with_spin_orbit_eV_per_atom": -0.375, "band_gap_with_spin_orbit_eV": 1.14, "least_direct_gap_with_spin_orbit_eV": 1.38, "dimensions_of_bonding": 2, "is_polar": false, "nearest_neighbours_Å": {"Al–Te": 2.57, "Te–Te": 3.02}, "neighbours": {"Al": "4 Te (1 at 2.57, 1 at 2.67 and 2 at 2.68 Å) [AlTe₄ tetrahedron, angles 101 to 119°]", "Te1": "4 Te at 3.02 Å", "Te2": "3 Al (1 at 2.67 and 2 at 2.68 Å)", "Te3": "1 Al at 2.57 Å and 2 Te at 3.02 Å"}, "shortest_distances_of_other_pairs_Å": {"Al–Al": 3.4}, "lowest_mixture_of_other_formulas": [{"formula": "Al2Te3", "space_group": "P2_1/c", "share_of_atoms": 0.714, "formation_energy_eV_per_atom": -0.526, "structure_is_from": "the Materials Project"}, {"formula": "Te", "share_of_atoms": 0.286}], "energy_above_that_mixture_meV_per_atom": -8}, "notes_on_the_results": {"notes": ["Through its 4 Te, Al shares edges with 2 Al, and corners with 2 Al (Al–Te–Al 102°).", "The strongest bonds, judged by their lengths, form layers, and the shortest contact between those is Te–Te at 4.09 Å.", "Another structure of this formula, one built by analogy with a form of Ga₂Te₅, in space group I4/m, is level with the crystal, and its volume is about 2% smaller.", "No moments survive from a start with parallel spins.", "The band gap is indirect, from the zone-boundary point k = (0, 0, 0.5) to the zone-boundary point k = (1, 0, −0.5). The least direct gap lies at a point near k = (0.87, 0, −0.27). Here k is in the reciprocal axes of the conventional cell."]}, "run_times": {"relaxation_and_ground_state": ["r²SCAN+rVV10 single point, 2 runs (7 atoms): 6 s (30 k-points) and 11 s (48 k-points, spin-polarised) on 4 vCPUs (AMD EPYC).", "r²SCAN+rVV10 relaxation (7 atoms, 48 k-points, 7 steps): 12 s on 4 vCPUs (AMD EPYC).", "r²SCAN+rVV10 relaxation (7 atoms, 180 k-points, 6 steps): 14 s on 16 vCPUs (AMD EPYC).", "r²SCAN+rVV10 single point with band energies (7 atoms, 48 k-points, bands at 91 k-points): 7 s on 16 vCPUs (AMD EPYC).", "r²SCAN+rVV10 single point with band energies, 2 runs (7 atoms, 48 k-points): 7 s (bands at 10 k-points) and 11 s (bands at 61 k-points) on 4 vCPUs (AMD EPYC).", "r²SCAN+rVV10+SOC single point with band energies (7 atoms, 30 k-points, bands at 13 k-points): 6 s on 16 vCPUs (AMD EPYC).", "Together these used 10 vCPU-minutes."]}}